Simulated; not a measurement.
{"formula": "AgMgGaTe3", "space_group": "Cm", "property": "Seebeck coefficient against doping and temperature", "of": {"carriers": "holes"}, "method": {"name": "Boltzmann equation at a constant relaxation time, on r²SCAN's bands with spin–orbit coupling and without rVV10", "program": "The DFT code and BoltzTraP2 26.3.1", "known_error": "In our tests on 18 doped crystals with gaps under 1 eV in r²SCAN, it missed 76 measured coefficients by 24 μV/K in the median, and nine in ten by under 100."}, "notes": ["BoltzTraP2 interpolated the bands from 680 k-points that symmetry leaves distinct, and misses further points near the edges by about 1 meV.", "The undoped values hang on the gap, and the coefficient above all on the assumption that electrons and holes have the same relaxation time. At 300 K they hold only for a perfect crystal, since a real one's defects can outnumber so few carriers. At 300 K the coefficient can be tens of μV/K off, since the sums count no state over 18 kT from the Fermi level.", "Each mass is that of one parabolic band with as many holes and the same conductivity or Seebeck coefficient. Those are of the holes alone, and count the undoped crystal's own among them.", "While one sign of carrier conducts, the coefficient depends on how the relaxation time changes with energy, and not on its length. The second set of values has scattering in proportion to the density of states, which in doped crystals missed measurements by more, nearly always falling short, and sometimes had the wrong sign.", "The highest power factor is sought among the dopings of 10¹⁷ to 10²¹ per cm³ that give the coefficient the carriers' own sign, and leave the Fermi level within 0.5 eV of the gap.", "Doping only moves the Fermi level in the static crystal's bands, which is crude at 10²¹ per cm³. Phonon drag and polarons are left out, and whether the crystal can be so doped or so heated isn't calculated.", "The remaining notes are on the crystal's structure and ground state.", "r²SCAN+rVV10 puts Cu's and Ag's filled d levels too high, so such a compound's gap is typically 0.6 to 1.1 eV too narrow, and can close."], "caution": "Some of these results are doubtful; see the notes after them.", "values": {"net_doping_per_cm3": [1e+18, 1e+19, 1e+20, 1e+21], "seebeck_coefficient_microvolt_per_K": {"300 K": [511, 318, 143, 25], "600 K": [525, 400, 208, 50], "900 K": [-54, 344, 247, 74]}, "seebeck_coefficient_with_scattering_by_density_of_states_microvolt_per_K": {"300 K": [400, 216, 101, 3], "600 K": [326, 338, 166, 22], "900 K": [-222, 190, 204, 44]}, "seebeck_coefficient_by_axis_microvolt_per_K": {"best conducting": {"300 K": [514, 320, 144, 26], "600 K": [545, 401, 208, 52], "900 K": [2, 363, 248, 75]}, "second": {"300 K": [503, 311, 140, 12], "600 K": [490, 393, 202, 28], "900 K": [-131, 309, 234, 50]}, "third": {"300 K": [418, 232, 124, 52], "600 K": [-154, 393, 246, 123], "900 K": [-407, -152, 321, 188]}}, "conductivity_over_relaxation_time_1e18_per_ohm_m_s": {"300 K": [0.061, 0.59, 5.3, 35], "600 K": [0.054, 0.5, 4.8, 34], "900 K": [0.29, 0.51, 4.3, 32]}, "conductivity_over_relaxation_time_by_axis_1e18_per_ohm_m_s": {"best conducting": {"300 K": [0.15, 1.5, 14, 90], "600 K": [0.14, 1.3, 12, 87], "900 K": [0.65, 1.3, 11, 82]}, "second": {"300 K": [0.028, 0.27, 2.3, 14], "600 K": [0.024, 0.22, 2.0, 12], "900 K": [0.15, 0.22, 1.8, 11]}, "third": {"300 K": [0.0021, 0.018, 0.088, 1.4], "600 K": [0.0026, 0.011, 0.1, 1.5], "900 K": [0.072, 0.032, 0.13, 1.9]}}, "undoped_seebeck_coefficient_microvolt_per_K": {"300 K": -362, "600 K": -196, "900 K": -144}, "undoped_seebeck_coefficient_with_scattering_by_density_of_states_microvolt_per_K": {"300 K": -824, "600 K": -406, "900 K": -263}, "undoped_seebeck_coefficient_by_axis_microvolt_per_K": {"best conducting": {"300 K": -137, "600 K": -98, "900 K": -95}, "second": {"300 K": -610, "600 K": -321, "900 K": -212}, "third": {"300 K": -1032, "600 K": -580, "900 K": -403}}, "undoped_conductivity_over_relaxation_time_1e18_per_ohm_m_s": {"300 K": 2.7e-05, "600 K": 0.025, "900 K": 0.3}, "undoped_conductivity_over_relaxation_time_by_axis_1e18_per_ohm_m_s": {"best conducting": {"300 K": 5.3e-05, "600 K": 0.052, "900 K": 0.67}, "second": {"300 K": 1.8e-05, "600 K": 0.015, "900 K": 0.16}, "third": {"300 K": 1.1e-05, "600 K": 0.0084, "900 K": 0.086}}, "undoped_carriers_of_each_sign_per_cm3": {"300 K": 140000000000000.0, "600 K": 1.6e+17, "900 K": 2.3e+18}, "fermi_level_below_the_valence_band_top_eV": {"300 K": [-0.08, -0.02, 0.06, 0.29], "600 K": [-0.23, -0.11, 0.03, 0.28], "900 K": [-0.31, -0.21, -0.03, 0.27]}, "conductivity_mass_in_electron_masses": {"300 K": [0.46, 0.47, 0.53, 0.8], "600 K": [0.56, 0.56, 0.59, 0.84], "900 K": [0.64, 0.64, 0.66, 0.89]}, "seebeck_mass_in_electron_masses": {"300 K": [1.1, 1.2, 1.2, 0.82], "600 K": [1.1, 1.1, 1.1, 0.85], "900 K": [1.1, 1.0, 1.0, 0.86]}, "highest_power_factor_over_relaxation_time_1e10_W_per_m_K2_s": {"300 K": 11, "600 K": 21, "900 K": 30}, "doping_at_that_power_factor_per_cm3": {"300 K": 9e+19, "600 K": 2e+20, "900 K": 3e+20}, "seebeck_coefficient_at_that_power_factor_microvolt_per_K": {"300 K": 154, "600 K": 168, "900 K": 172}, "gap_of_these_bands_eV": 0.57}, "structure": {"cell": {"a": 14.784, "b": 4.408, "c": 6.409, "beta": 115.9}, "sites": [["Ag", "2a", 0, 0, 0], ["Mg", "2a", 0.328, 0, 0.3292], ["Ga", "2a", 0.6594, 0, 0.6423], ["Te", "2a", 0.1619, 0, 0.8896], ["Te", "2a", 0.4988, 0, 0.2574], ["Te", "2a", 0.8239, 0, 0.5852]], "relaxed_in": "r²SCAN+rVV10", "starting_structure": "a calculated one, made by putting other elements into a structure from the Materials Project or the Crystallography Open Database and relaxing it with the learned potential PET-OMat"}, "ground_state": {"method": "r²SCAN+rVV10", "program": "dft", "energy_above_hull_meV_per_atom": 31, "magnetic_order": "none"}, "notes_on_the_results": {"notes": ["The undoped crystal's own electrons and holes change the coefficient by 10 μV/K or more up to 10¹⁸ per cm³ at 600 K and up to 10¹⁹ at 900 K, and the second set's often at heavier doping and lower temperature too. Those values, of which some even have their sign reversed, hang on the gap, and on giving electrons and holes the same relaxation time. r²SCAN usually makes a gap too narrow. HSE06 gives these bands a gap of 0.97 eV.", "The bands have a gap of 0.57 eV, against a gap of 0.62 eV without spin–orbit coupling.", "Within 0.3 eV of their top, the valence bands have maxima at Γ (one valley).", "The values without an axis are for grains of all orientations side by side. In so low a symmetry the axes are the conductivity's principal ones, which are found anew at each doping and temperature. It can conduct under 5% as well along the third as it does at best, so the coefficient there is of little use, and a few carriers of the other sign can set it."]}, "run_times": {"this_property": ["r²SCAN single point, 2 runs (6 atoms): 9 s (48 k-points) and 18 s (192 k-points) on 4 vCPUs (AMD EPYC).", "r²SCAN single point with band energies, 2 runs (6 atoms, 135 k-points): 16 s (bands at 21 k-points) and 34 s (bands at 164 k-points) on 4 vCPUs (AMD EPYC).", "r²SCAN+SOC single point with band energies, 4 runs (6 atoms, 120 k-points): from 24 s (bands at 60 k-points) to 48 s (bands at 257 k-points) on 16 vCPUs (AMD EPYC), summing to 2.5 min.", "BoltzTraP2, band interpolation and Boltzmann transport (6 atoms, 8 bands, 680 irreducible k-points): 24 s on 4 vCPUs (AMD EPYC).", "BoltzTraP2, band interpolation and search for valleys (6 atoms, 8 bands, 680 irreducible k-points): 22 s on 4 vCPUs (AMD EPYC).", "Together these used 48 vCPU-minutes."]}}